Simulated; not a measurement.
{"formula": "YMgNi", "space_group": "Pmma", "property": "orbital make-up of the electronic states", "method": {"name": "r²SCAN, with Löwdin's projections of the states", "program": "our DFT code", "known_error": "In our tests on 61 crystals, our DFT code and VASP agreed within 0.05 eV on a centre and 1 point on a share nine times in ten, but another choice of orbitals often changes a share by 10 to 60% of itself, and typically moves a centre by 0.1 eV, or by 0.3 for an early metal's d and 0.7 for a metal's p."}, "notes": ["Our DFT code projects the states on free atoms' orbitals, made orthogonal by Löwdin's method, and our own script averages over energy, so counts and shares are approximate.", "A shell's centre is the mean energy of the middle 80% of its filled states, over all its element's atoms, and its marks are the means around their 10% and 90% points. Its count includes its share of the bonds, so a formally empty shell has one too.", "Energies are from the Fermi level, and states are counted down to −12 eV, or −17 for Y 4d. A shell may have gaps between its marks, so its centre is a mean and needn't be a level. Weight in a distant band can pull a mark far out, and the centre too.", "Densities of states are of both spins, and are converged to about 5%, except beside narrow peaks and in dips. Those at the Fermi level are averaged over about 0.1 eV, so beside a steep edge they take in its tail.", "The rest of the states lies in shells that aren't named, such as most elements' outer s, or in no orbital, as between the atoms. Most metals' empty p shells aren't projected on, so their neighbours' counts and shares take in part of that weight.", "The d shell of Y is wide enough to take in part of the neighbours' states, so its weight in the filled states and at the Fermi level can be too high."], "structure": {"cell": {"a": 12.595, "b": 3.92, "c": 7.436}, "sites": [["Y", "2e", 0.25, 0, 0.1416], ["Y", "4i", 0.0444, 0, 0.7726], ["Mg", "2f", 0.25, 0.5, 0.7963], ["Mg", "4j", 0.1288, 0.5, 0.4322], ["Ni", "2e", 0.25, 0, 0.5608], ["Ni", "4j", 0.0888, 0.5, 0.0551]], "relaxed_in": "r²SCAN", "starting_structure": "a calculated one from the Alexandria database"}, "values": {"filled_shells": {"Y 4d": {"electrons_per_atom": 2.3, "centre_eV": -1.9, "lower_mark_eV": -3.6, "upper_mark_eV": -0.3}, "Ni 3d": {"electrons_per_atom": 9.0, "centre_eV": -1.8, "lower_mark_eV": -2.6, "upper_mark_eV": -1.1}}, "states_at_the_fermi_level_per_eV_per_atom": 0.67, "mean_states_per_eV_per_atom_in_ranges_from_the_fermi_level": {"−1.5 to 0 eV": 0.94, "−0.3 to 0 eV": 0.67, "0 to 0.3 eV": 0.86, "0 to 1.5 eV": 0.73}, "shares_at_the_fermi_level_percent": {"Y 4d": 48, "Ni 3d": 18, "the rest": 33}, "states_at_the_fermi_level_per_eV_per_atom_of_its_element": {"Y 4d": 0.98, "Ni 3d": 0.37}}, "ground_state": {"method": "r²SCAN", "program": "our DFT code", "energy_above_hull_meV_per_atom": 23, "magnetic_order": "none"}, "notes_on_the_results": {"notes": ["Within 1.5 eV of the Fermi level the density of states, per eV and atom and averaged over about 0.1 eV, is highest (3.28) at the lower end of that range. Within 1.5 eV of the Fermi level it is lowest (0.48) at −0.70 eV.", "The remaining notes are on the crystal's structure and ground state.", "The crystal lies 23 meV per atom above another structure of this formula, one built by analogy in space group Cmcm."]}, "run_times": {"this_property": ["Our DFT code, r²SCAN single point with density of states (18 atoms, 135 k-points, 918-point k-mesh for the density of states): 89 s on 16 vCPUs (Intel Xeon)."]}}